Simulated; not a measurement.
{"material": "amorphous SiO₂/largely crystalline HfO₂ with an oxide layer of 50% Ba and 50% Pa", "family": "dipole layers between amorphous silica and largely crystalline hafnia", "design": {"dopant": "Ba", "codopant": "Pa", "share": 50}, "added_cations_1e14_per_cm2": {"Ba": 3.63, "Pa": 3.63}, "method": "Learned potentials made this structure. NEP89 quenched the two films, and PET-MAD relaxed them, and then, with every mass set to 25 u, melted the middle of the stack at 5000 K, held it at 3200 K for 4.5 ps, cooled it to 1400 K in 9 ps and then to 100 K, and relaxed it. r²SCAN at 500 eV (PAW, Γ point, dipole correction) then relaxed it for up to 12 steps, towards 0.12 eV/Å. Atoms tagged 0 stayed where the potentials put them, and those tagged 2 moved as one body. The undoped stacks' and crystalline oxides' values were calculated beforehand in the DFT code, with the same PAW files. A threshold shift is the vacuum step of a blank, which is the same stack with a layer of HfO₂, less this stack's.", "check_against_measurements": "This method missed its check: for six elements, differences between mean shifts were 0.32 V off, where 0.25 was allowed and predicting no change gives 0.44. That supports a large change's direction, and not its size. The other quantities are unchecked. No measured shift was compared for Ba. No measured shift was compared for Pa.", "limits": "There is no silicon channel, gate metal or fixed charge, and the layer was put at the interface by hand. The potentials have no explicit long-range electrostatics. PET-MAD's energies favour large dipoles more than r²SCAN's do, so it probably exaggerates differences between layers. The slab's free faces can set its gap. The melt's height is fixed by an assumed volume for each oxide, which the added thickness mostly repeats.", "note": "This is one small glass. Its step scatters from glass to glass by 0.6 to 1.2 V, depending on the layer, so only the mean of many is a prediction. A state's shares are as the DFT code divides it among the atoms, and another division would give other shares.", "zero_of_the_shifts": "The blank only adds HfO₂ to HfO₂, which should shift nothing, yet its vacuum step lies 0.26 ± 0.05 V from that of the stack with no layer, for an unknown cause. So the zero of these shifts is unsure by about that much, and those from the blank were mostly more negative than the measured ones.", "threshold_shift_of_all_cells_V": {"mean": -0.665, "standard_error": 0.073, "cells": 128, "mean_from_the_stack_with_no_layer": -0.401}, "r2SCAN": {"vacuum_step_hafnia_less_silica_eV": -0.358, "slab_gap_eV": 2.35, "highest_filled_state_shares": {"Si": 0.0, "O": 0.96, "Hf": 0.04, "Ba": 0.0, "Pa": 0.0}, "lowest_empty_state_shares": {"Si": 0.0, "O": 0.1, "Hf": 0.0, "Ba": 0.0, "Pa": 0.89}, "threshold_shift_V": -1.247, "largest_force_left_eV_per_angstrom": 0.267, "dopants": {"Ba": {"effective_coordination_number": 6.07, "oxygen_bond_angstrom": 2.773, "share_of_its_oxygens_on_Si": 0.64, "share_of_its_oxygens_on_Hf": 0.44}, "Pa": {"effective_coordination_number": 4.92, "oxygen_bond_angstrom": 2.149, "share_of_its_oxygens_on_Si": 0.3, "share_of_its_oxygens_on_Hf": 0.7}}, "Si_O_Si_bridges": 41, "oxygens_on_one_Si": 14, "O_O_bonds": 0}, "structure_from_the_learned_potentials": {"cell_angstrom": [10.5, 10.5, 30.0], "elements": "Si Si O O Si O O Si O Si Si Si O O O O Si Si O O O O Si O O O O O Si O Si O O O O O Si O Si O Si O O O O O O O O O Si O Si Si Si Si O Si O O O O O Si Si O O O O O O Si O Hf O Hf O O O O O O O O O Hf O Hf Hf O O O O O O Hf Hf O Hf Hf O O O O O O Hf Hf O Hf Hf Hf O O Hf O Hf O O Hf O Hf O O Hf Hf O Hf O O O O O O Hf O O O O Hf O Hf O O O O Ba Ba O O O Ba O Pa O O O O Pa Pa O O O Pa Ba O", "tags": "0110000100011010001011010101101001010110101110000001011100011110110101012221211111212112122112121111211222211121222122222222121122211122112211111111111111111111111111", "positions_angstrom": [[4.136, 7.156, 6.41], [5.639, 10.455, 13.381], [7.681, 2.859, 11.256], [8.192, 3.64, 8.728], [0.783, 10.255, 6.062], [3.46, 0.611, 9.094], [5.888, 6.121, 8.629], [4.593, 4.993, 12.631], [10.328, 5.417, 8.007], [1.398, 2.364, 6.556], [1.23, 7.497, 5.981], [5.711, 7.705, 11.733], [6.917, 10.151, 14.316], [1.045, 3.868, 6.132], [2.617, 2.839, 10.146], [9.166, 0.664, 8.927], [3.33, 0.616, 7.487], [4.938, 7.411, 9.025], [5.43, 6.442, 12.761], [4.761, 0.127, 6.947], [4.271, 0.344, 14.111], [10.231, 5.041, 16.344], [5.347, 4.935, 7.607], [2.944, 0.757, 11.838], [4.253, 4.158, 8.516], [9.217, 9.51, 11.288], [7.31, 9.97, 7.163], [1.248, 6.632, 9.987], [8.786, 8.033, 10.888], [4.71, 5.647, 6.291], [8.754, 3.584, 10.258], [0.608, 2.029, 7.937], [0.932, 1.259, 5.427], [1.099, 0.609, 10.084], [3.703, 7.352, 7.969], [4.005, 4.886, 11.116], [5.804, 9.42, 7.231], [5.195, 2.669, 10.45], [9.708, 4.306, 17.697], [8.168, 1.87, 6.782], [10.481, 1.482, 9.307], [9.794, 10.191, 6.658], [5.695, 3.782, 12.787], [6.17, 1.145, 12.393], [0.932, 5.533, 12.657], [0.265, 6.257, 5.538], [1.03, 7.616, 7.611], [5.348, 8.243, 6.163], [2.071, 10.156, 7.08], [5.714, 8.797, 8.735], [7.937, 3.423, 7.155], [10.064, 2.637, 10.337], [8.584, 0.428, 7.405], [2.613, 1.225, 10.356], [3.988, 3.69, 10.028], [9.81, 5.59, 12.357], [6.418, 3.913, 6.978], [10.377, 4.962, 6.445], [2.784, 7.264, 5.553], [4.548, 7.527, 10.592], [9.476, 7.166, 12.123], [9.199, 4.946, 10.97], [5.785, 4.073, 16.622], [0.256, 6.779, 8.776], [6.162, 2.621, 11.738], [7.162, 7.723, 11.059], [2.973, 2.084, 6.857], [9.382, 7.563, 9.418], [0.846, 8.879, 5.211], [9.232, 4.947, 13.711], [8.918, 4.305, 6.2], [6.71, 3.006, 17.41], [3.563, 0.297, 24.725], [10.183, 7.295, 23.262], [6.049, 2.046, 22.961], [3.198, 7.568, 20.052], [6.047, 5.544, 22.969], [2.055, 6.094, 15.865], [5.252, 0.752, 20.851], [3.423, 3.65, 18.456], [6.087, 2.61, 18.898], [7.415, 8.263, 17.196], [0.798, 9.043, 22.969], [9.115, 10.486, 16.001], [0.796, 5.546, 22.975], [9.126, 5.447, 20.652], [8.764, 1.821, 19.325], [2.27, 2.046, 24.353], [2.03, 2.13, 17.629], [8.812, 3.794, 24.73], [8.772, 2.05, 22.766], [6.922, 1.712, 16.501], [9.801, 5.636, 18.675], [3.525, 2.052, 22.769], [6.501, 10.406, 18.446], [10.183, 3.795, 23.258], [2.343, 0.908, 13.897], [10.11, 7.204, 21.127], [4.096, 2.287, 20.002], [0.184, 2.048, 20.115], [6.048, 9.044, 22.966], [4.334, 8.729, 18.944], [1.812, 8.844, 20.333], [3.524, 9.043, 22.773], [3.561, 3.795, 24.728], [8.77, 5.544, 22.773], [2.269, 5.544, 24.358], [3.666, 9.849, 17.414], [2.313, 3.42, 16.052], [10.34, 9.005, 20.326], [2.269, 9.044, 24.357], [7.111, 10.24, 16.376], [8.812, 0.298, 24.72], [8.81, 7.295, 24.732], [7.518, 9.043, 24.354], [10.367, 7.944, 15.923], [10.186, 0.295, 23.253], [6.37, 3.794, 24.779], [3.52, 5.544, 22.772], [7.52, 2.046, 24.35], [3.56, 7.294, 24.726], [4.936, 0.296, 23.255], [6.373, 0.297, 24.779], [1.12, 3.793, 24.785], [5.936, 5.405, 20.601], [7.518, 5.544, 24.356], [5.282, 5.975, 18.827], [0.712, 6.863, 17.28], [1.123, 0.296, 24.78], [1.12, 7.297, 24.789], [6.37, 7.296, 24.782], [3.725, 1.146, 18.24], [2.145, 8.63, 16.962], [10.273, 0.379, 21.123], [4.932, 3.795, 23.254], [8.772, 9.041, 22.771], [7.528, 6.787, 20.235], [2.058, 0.653, 16.096], [0.798, 2.047, 22.966], [4.933, 7.293, 23.256], [1.114, 2.497, 13.707], [0.312, 9.811, 16.766], [4.796, 3.821, 21.088], [0.676, 0.683, 18.332], [2.376, 6.422, 18.637], [7.542, 4.249, 20.583], [7.613, 6.023, 15.502], [9.204, 0.589, 13.217], [4.917, 7.184, 21.126], [8.164, 3.854, 17.503], [10.317, 8.54, 18.393], [1.441, 8.611, 11.29], [0.291, 3.23, 18.217], [3.967, 5.218, 17.195], [5.097, 9.513, 16.219], [1.223, 9.895, 13.715], [10.241, 3.79, 21.058], [2.135, 2.152, 20.024], [7.248, 1.166, 20.312], [1.309, 4.49, 14.502], [3.469, 4.962, 13.76], [4.856, 6.579, 16.081], [8.111, 9.576, 20.193], [6.668, 8.372, 19.116], [3.382, 7.911, 14.582], [5.328, 9.047, 12.559]]}, "structure_after_r2SCAN": {"cell_angstrom": [10.5, 10.5, 30.0], "elements": "Si Si O O Si O O Si O Si Si Si O O O O Si Si O O O O Si O O O O O Si O Si O O O O O Si O Si O Si O O O O O O O O O Si O Si Si Si Si O Si O O O O O Si Si O O O O O O Si O Hf O Hf O O O O O O O O O Hf O Hf Hf O O O O O O Hf Hf O Hf Hf O O O O O O Hf Hf O Hf Hf Hf O O Hf O Hf O O Hf O Hf O O Hf Hf O Hf O O O O O O Hf O O O O Hf O Hf O O O O Ba Ba O O O Ba O Pa O O O O Pa Pa O O O Pa Ba O", "tags": "0110000100011010001011010101101001010110101110000001011100011110110101012221211111212112122112121111211222211121222122222222121122211122112211111111111111111111111111", "positions_angstrom": [[4.136, 7.156, 6.41], [5.876, 10.369, 13.274], [7.819, 2.85, 11.217], [8.192, 3.64, 8.728], [0.783, 10.255, 6.062], [3.46, 0.611, 9.094], [5.888, 6.121, 8.629], [4.823, 4.843, 12.543], [10.328, 5.417, 8.007], [1.398, 2.364, 6.556], [1.23, 7.497, 5.981], [5.835, 7.618, 11.699], [7.215, 10.066, 14.112], [1.045, 3.868, 6.132], [2.731, 2.764, 10.278], [9.166, 0.664, 8.927], [3.33, 0.616, 7.487], [4.938, 7.411, 9.025], [5.667, 6.281, 12.658], [4.761, 0.127, 6.947], [4.564, 0.442, 13.976], [10.605, 4.719, 16.073], [5.347, 4.935, 7.607], [2.968, 0.544, 11.833], [4.253, 4.158, 8.516], [9.392, 9.451, 11.32], [7.31, 9.97, 7.163], [1.264, 6.642, 9.976], [8.883, 8.006, 10.899], [4.71, 5.647, 6.291], [8.857, 3.585, 10.21], [0.608, 2.029, 7.937], [0.932, 1.259, 5.427], [1.115, 0.565, 10.09], [3.703, 7.352, 7.969], [4.217, 4.808, 11.044], [5.804, 9.42, 7.231], [5.342, 2.57, 10.313], [10.155, 3.996, 17.45], [8.168, 1.87, 6.782], [10.512, 1.438, 9.299], [9.794, 10.191, 6.658], [5.82, 3.562, 12.711], [6.382, 0.952, 12.144], [1.163, 5.599, 12.554], [0.265, 6.257, 5.538], [1.03, 7.616, 7.611], [5.348, 8.243, 6.163], [2.071, 10.156, 7.08], [5.714, 8.797, 8.735], [7.937, 3.423, 7.155], [10.156, 2.627, 10.304], [8.584, 0.428, 7.405], [2.636, 1.139, 10.395], [4.1, 3.587, 10.001], [10.042, 5.534, 12.239], [6.418, 3.913, 6.978], [10.377, 4.962, 6.445], [2.784, 7.264, 5.553], [4.617, 7.493, 10.608], [9.532, 7.081, 12.126], [9.364, 4.955, 10.853], [6.258, 3.882, 16.434], [0.256, 6.779, 8.776], [6.31, 2.465, 11.603], [7.263, 7.728, 11.011], [2.973, 2.084, 6.857], [9.405, 7.554, 9.405], [0.846, 8.879, 5.211], [9.573, 4.698, 13.537], [8.918, 4.305, 6.2], [7.15, 2.75, 17.17], [4.078, 0.001, 24.414], [10.698, 6.999, 22.95], [6.564, 1.749, 22.65], [3.805, 7.06, 19.679], [6.562, 5.248, 22.657], [2.394, 5.757, 15.656], [5.75, 0.455, 20.606], [3.899, 3.258, 18.122], [6.535, 2.348, 18.65], [7.746, 8.038, 17.031], [1.313, 8.747, 22.658], [9.457, 10.201, 15.789], [1.311, 5.25, 22.664], [9.579, 5.162, 20.365], [9.219, 1.558, 19.1], [2.785, 1.75, 24.042], [2.484, 1.818, 17.408], [9.327, 3.498, 24.419], [9.288, 1.754, 22.455], [7.326, 1.493, 16.212], [10.296, 5.324, 18.409], [4.04, 1.756, 22.458], [6.987, 10.212, 18.224], [10.698, 3.499, 22.947], [2.602, 0.872, 13.928], [10.555, 6.925, 20.804], [4.519, 1.967, 19.777], [0.639, 1.75, 19.858], [6.563, 8.748, 22.655], [4.854, 8.335, 18.624], [2.388, 8.355, 19.958], [4.039, 8.747, 22.462], [4.076, 3.498, 24.417], [9.285, 5.248, 22.462], [2.784, 5.248, 24.047], [4.052, 9.527, 17.205], [2.654, 3.004, 15.685], [10.984, 8.699, 20.027], [2.784, 8.747, 24.045], [7.455, 9.992, 16.181], [9.327, 0.001, 24.409], [9.325, 6.999, 24.42], [8.033, 8.747, 24.043], [10.762, 7.624, 15.641], [10.701, -0.001, 22.942], [6.886, 3.498, 24.468], [4.036, 5.248, 22.46], [8.035, 1.75, 24.039], [4.075, 6.998, 24.415], [5.451, -0.001, 22.944], [6.888, 0.001, 24.468], [1.636, 3.497, 24.474], [6.419, 5.098, 20.3], [8.033, 5.247, 24.045], [5.382, 5.58, 18.68], [1.106, 6.61, 17.088], [1.638, -0.0, 24.468], [1.635, 7.001, 24.478], [6.885, 6.999, 24.471], [4.147, 0.761, 18.112], [2.531, 8.3, 16.725], [10.843, 0.048, 20.822], [5.447, 3.498, 22.943], [9.287, 8.745, 22.46], [7.977, 6.385, 19.7], [2.604, 0.324, 15.979], [1.313, 1.751, 22.655], [5.448, 6.997, 22.944], [1.263, 2.35, 13.48], [0.722, 9.52, 16.347], [5.307, 3.498, 20.807], [1.13, 0.367, 18.066], [2.782, 6.03, 18.287], [8.015, 3.881, 20.396], [7.958, 5.876, 15.399], [9.406, 0.718, 13.144], [5.536, 6.928, 20.814], [8.61, 3.559, 17.315], [10.724, 8.268, 18.112], [1.471, 8.512, 11.457], [0.737, 2.916, 17.941], [4.314, 4.861, 16.861], [5.439, 9.279, 15.945], [1.372, 9.877, 13.969], [10.72, 3.525, 20.758], [2.571, 1.917, 19.763], [7.707, 1.109, 20.187], [1.518, 4.299, 14.29], [3.676, 4.804, 13.637], [5.194, 6.28, 15.82], [8.457, 9.466, 20.103], [7.156, 8.273, 19.017], [3.646, 7.64, 14.4], [5.44, 8.907, 12.599]]}, "run_times": ["melt and quench of 2 cells with the learned potential PET-MAD, 64 runs (166 atoms): 2,533 to 7,048 s each on 4 vCPUs (AMD EPYC, Intel Xeon).", "r²SCAN relaxation, 128 runs (166 atoms): 292 to 1,799 s each on 16 vCPUs (AMD EPYC, Intel Xeon).", "HSE06 single point, 4 runs (166 atoms): 450 to 884 s each on 16 vCPUs (AMD EPYC, Intel Xeon)."]}